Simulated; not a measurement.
{"formula": "LiNbS2", "space_group": "P6_3/mmc", "property": "band gap under pressure", "method": {"name": "r²SCAN, from cells of slightly less and more volume with the shape and atoms relaxed, at 0 K", "program": "dft", "known_error": "In our tests of r²SCAN on nine mostly stiff crystals without moments, the gap's dE/d ln V was on average 1.0 eV from the measured one and its dE/dP 7 meV per GPa, though a soft crystal's error per GPa can be many times that."}, "caution": "Some of these results are doubtful; see the notes after them.", "structure": {"cell": {"a": 3.371, "c": 12.891}, "sites": [["Li", "2a", 0, 0, 0], ["Nb", "2b", 0, 0, 0.25], ["S", "4f", "1/3", "2/3", 0.1281]], "relaxed_in": "r²SCAN", "starting_structure": "a measured one from the Crystallography Open Database"}, "values": {"gap_slope_with_pressure_meV_per_GPa": 1.1, "gap_slope_with_log_volume_eV": -0.09, "least_direct_gap_slope_with_log_volume_eV": null, "hydrostatic_bulk_modulus_GPa": 84.5}, "ground_state": {"method": "r²SCAN", "program": "dft", "energy_above_hull_meV_per_atom": 0, "band_gap_eV": 0.82, "magnetic_order": "none"}, "notes_on_the_results": {"notes": ["With 2% less and more volume (steps of 0.02 in ln V), and the shape and atoms relaxed, the pressure changes by +1.77 and −1.61 GPa, which is a bulk modulus of 84.5 GPa. Each 1% of volume changes a by 0.26% and c by 0.48%.", "The r²SCAN gap changes by +1 meV when squeezed and by −3 meV when stretched, so dE/d ln V is −0.09 eV and dE/dP is 1.1 meV per GPa. The two sides differ, so that slope is rough.", "The least direct gap changes by +9 meV when squeezed and by −43 meV when stretched. Those make no single slope. The squeezed side alone gives a dE/d ln V of −0.43 eV and the stretched side −2.15, and neither counts as a result.", "A slope of under 1 eV in the volume is within the method's error, so even its sign is unsure.", "The remaining notes are on the crystal's structure and ground state.", "At its size, the gap in r²SCAN is typically 20 to 40% too narrow, by our tests, and can be under half the real one."]}, "run_times": {"this_property": ["r²SCAN relaxation in a fixed cell, 5 runs (8 atoms, 363 k-points): from 8 s (1 step) to 14 s (3 steps) on 4 vCPUs (AMD EPYC), summing to 53 s.", "r²SCAN single point with band energies, 3 runs (8 atoms, 243 k-points, bands at 47 k-points): 9 to 10 s each on 4 vCPUs (AMD EPYC), summing to 29 s.", "Together these used 5.5 vCPU-minutes."]}}